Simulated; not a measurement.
{"material": "amorphous SiO₂/largely crystalline HfO₂ with an oxide layer of 75% Gd and 25% Ge", "family": "dipole layers between amorphous silica and largely crystalline hafnia", "design": {"dopant": "Ge", "codopant": "Gd", "share": 75}, "added_cations_1e14_per_cm2": {"Gd": 5.44, "Ge": 1.81}, "method": "Learned potentials made this structure. NEP89 quenched the two films, and PET-MAD relaxed them, and then, with every mass set to 25 u, melted the middle of the stack at 5000 K, held it at 3200 K for 4.5 ps, cooled it to 1400 K in 9 ps and then to 100 K, and relaxed it. r²SCAN in VASP at 420 eV (PAW, Γ point, dipole correction) then relaxed it for up to 12 steps, towards 0.12 eV/Å. Atoms tagged 0 stayed where the potentials put them, and those tagged 2 moved as one body. A threshold shift is the vacuum step of a blank, which is the same stack with a layer of HfO₂, less this stack's. The learned potential is poor for open 4f shells, so it melted Y in place of Gd, and only the DFT relaxation tells the two apart. There Gd is trivalent, with its 4f electrons held in the core, so their levels are left out of the gap. Our DFT code has no PAW file of Eu, Gd or Yb with 4f in the core, so VASP calculated these cells. The undoped ones are our DFT code's.", "check_against_measurements": "This method missed its check: for six elements, differences between mean shifts were 0.32 V off, where 0.25 was allowed and predicting no change gives 0.44. That supports a large change's direction, and not its size. The other quantities are unchecked. Measured with Gd alone, in other stacks: about −0.35 V from a cap of unknown dose, though +0.11 V without the gate's silicon overlayer (Caraveo-Frescas et al., Applied Physics Letters, 2012). No measured shift was compared for Ge.", "limits": "There is no silicon channel, gate metal or fixed charge, and the layer was put at the interface by hand. The potentials have no explicit long-range electrostatics. PET-MAD's energies favour large dipoles more than r²SCAN's do, so it probably exaggerates differences between layers. The slab's free faces can set its gap. The melt's height is fixed by an assumed volume for each oxide, which the added thickness mostly repeats.", "note": "This is one small glass. Its step scatters from glass to glass by 0.6 to 1.2 V, depending on the layer, so only the mean of many is a prediction. A state's shares are of its weight inside VASP's PAW spheres, and another division would give other shares.", "zero_of_the_shifts": "The blank only adds HfO₂ to HfO₂, which should shift nothing, yet its vacuum step lies 0.26 ± 0.05 V from that of the stack with no layer, for an unknown cause. So the zero of these shifts is unsure by about that much, and those from the blank were mostly more negative than the measured ones.", "threshold_shift_of_all_cells_V": {"mean": -0.382, "standard_error": 0.074, "cells": 127, "mean_from_the_stack_with_no_layer": -0.122}, "r2SCAN": {"vacuum_step_hafnia_less_silica_eV": -1.775, "slab_gap_eV": 3.297, "highest_filled_state_shares": {"O": 0.98, "Si": 0.01, "Hf": 0.0, "Gd": 0.01, "Ge": 0.0}, "lowest_empty_state_shares": {"O": 0.26, "Si": 0.0, "Hf": 0.74, "Gd": 0.0, "Ge": 0.0}, "threshold_shift_V": 1.041, "largest_force_left_eV_per_angstrom": 0.504, "dopants": {"Gd": {"effective_coordination_number": 5.67, "oxygen_bond_angstrom": 2.3, "share_of_its_oxygens_on_Si": 0.37, "share_of_its_oxygens_on_Hf": 0.59}, "Ge": {"effective_coordination_number": 4.29, "oxygen_bond_angstrom": 1.798, "share_of_its_oxygens_on_Si": 0.25, "share_of_its_oxygens_on_Hf": 0.38}}, "Si_O_Si_bridges": 41, "oxygens_on_one_Si": 14, "O_O_bonds": 0}, "structure_from_the_learned_potentials": {"cell_angstrom": [10.5, 10.5, 29.0], "elements": "O O Si O O O O O O O Si O O O Si Si O O Si Si O O Si Si O O Si O Si Si O Si Si Si Si Si O Si Si O Si O Si O O O O O Si O O O O O O Si O O O O O O O Si O O Si O O O O O O Hf Hf Hf O O O Hf O O O O O Hf O O O Hf Hf Hf O O O Hf O O O O O Hf O O O O O O O Hf O O O O Hf O Hf O O Hf Hf O O O Hf O O O O O Hf O Hf Hf Hf Hf O Hf O O O Hf O Hf O O O Gd Gd Gd Gd O Gd O O O Gd Ge Ge O O O O O O", "tags": "101000101101001011110110100000111000111111111010111100001000001000010111221122212111221111121222212112122121221211111212211122222221111211122221111111111111111111111", "positions_angstrom": [[8.616, 8.635, 10.012], [10.096, 2.97, 5.996], [1.205, 9.861, 11.145], [10.276, 7.886, 8.12], [8.275, 9.634, 7.476], [0.673, 5.413, 7.238], [8.335, 4.852, 10.265], [6.567, 9.819, 5.331], [1.257, 6.5, 9.699], [1.394, 0.74, 11.927], [7.968, 6.648, 6.345], [7.684, 5.5, 15.147], [10.433, 0.871, 7.541], [6.603, 4.826, 8.337], [4.611, 5.978, 11.664], [10.237, 1.318, 5.986], [2.607, 4.265, 9.202], [1.34, 10.339, 14.392], [7.695, 10.356, 13.529], [1.879, 5.153, 10.325], [8.426, 7.992, 5.49], [3.533, 2.595, 11.058], [9.011, 2.403, 12.518], [3.906, 7.888, 7.895], [4.05, 8.443, 9.404], [9.047, 0.356, 5.362], [1.273, 0.52, 8.372], [5.052, 3.951, 6.516], [8.095, 9.594, 5.863], [8.754, 8.41, 8.428], [6.493, 2.995, 10.443], [4.057, 8.901, 10.954], [3.101, 2.746, 9.551], [2.573, 0.771, 5.832], [4.541, 2.48, 6.967], [5.128, 10.182, 5.997], [2.478, 8.906, 11.523], [1.227, 1.223, 13.507], [8.985, 8.354, 11.566], [9.028, 6.84, 12.087], [6.771, 4.465, 9.914], [4.631, 7.621, 11.822], [7.489, 9.032, 17.851], [3.054, 5.561, 11.386], [3.701, 8.675, 14.333], [2.347, 10.496, 7.268], [7.77, 1.318, 12.71], [4.578, 6.407, 7.747], [9.604, 3.865, 10.048], [9.35, 2.507, 10.934], [5.704, 5.488, 10.642], [4.81, 10.246, 11.214], [7.896, 7.128, 7.914], [5.435, 1.147, 6.678], [3.135, 2.264, 6.171], [9.962, 4.317, 6.959], [7.929, 9.214, 12.413], [4.354, 2.448, 8.573], [2.32, 7.533, 7.657], [6.473, 6.124, 5.988], [8.878, 5.3, 6.235], [1.109, 0.936, 5.151], [6.183, 10.256, 14.07], [0.96, 6.769, 8.132], [9.624, 3.639, 8.405], [4.681, 8.892, 6.882], [5.628, 5.337, 7.139], [1.837, 1.824, 9.106], [3.78, 10.468, 5.073], [0.014, 8.971, 11.862], [7.642, 7.51, 17.302], [0.974, 9.962, 9.564], [5.541, 5.769, 21.917], [6.796, 2.267, 23.498], [3.874, 5.93, 19.209], [8.818, 2.292, 19.668], [8.264, 5.771, 22.104], [5.542, 2.267, 21.916], [5.504, 0.518, 23.873], [9.165, 5.856, 13.833], [5.502, 7.524, 23.873], [4.04, 0.643, 20.257], [1.971, 6.063, 19.337], [2.783, 6.235, 13.976], [0.249, 4.019, 23.865], [9.38, 7.519, 22.391], [5.591, 7.431, 15.391], [4.213, 9.387, 17.704], [8.923, 4.222, 20.306], [4.816, 9.418, 19.563], [8.891, 0.793, 16.366], [6.798, 9.266, 23.498], [6.733, 9.188, 19.25], [3.016, 2.27, 22.112], [5.545, 9.264, 21.915], [9.379, 4.019, 22.39], [0.25, 0.518, 23.865], [3.914, 0.645, 15.773], [8.266, 9.268, 22.104], [9.154, 2.363, 17.812], [7.836, 2.213, 15.542], [4.128, 7.522, 22.403], [0.351, 1.155, 16.458], [7.946, 7.517, 23.921], [2.691, 4.019, 23.925], [4.234, 7.606, 20.226], [5.503, 4.021, 23.873], [0.935, 3.439, 19.449], [7.944, 4.019, 23.917], [1.541, 9.268, 23.498], [2.392, 4.344, 16.247], [0.249, 7.519, 23.865], [5.629, 4.172, 16.082], [2.26, 2.308, 14.03], [6.459, 4.29, 20.243], [6.908, 2.584, 19.487], [2.419, 2.0, 19.75], [0.292, 5.763, 21.909], [9.842, 7.524, 14.643], [1.542, 5.767, 23.497], [6.798, 5.769, 23.498], [4.326, 6.268, 17.383], [6.885, 10.066, 16.745], [9.298, 0.45, 20.289], [9.379, 0.52, 22.392], [3.014, 9.272, 22.112], [2.69, 0.52, 23.927], [3.015, 5.771, 22.111], [0.289, 2.267, 21.91], [7.945, 0.518, 23.92], [4.13, 0.52, 22.404], [9.854, 7.464, 20.08], [5.119, 9.642, 15.642], [0.147, 5.531, 19.673], [10.484, 9.395, 19.628], [4.131, 4.021, 22.401], [4.355, 4.117, 20.198], [6.909, 3.587, 14.611], [6.334, 5.508, 18.817], [0.291, 9.264, 21.91], [8.262, 2.268, 22.104], [1.543, 2.268, 23.497], [2.688, 7.519, 23.926], [6.206, 5.982, 16.766], [0.498, 4.39, 10.769], [8.455, 3.836, 13.136], [0.923, 8.826, 17.986], [2.133, 10.483, 17.038], [5.35, 1.758, 11.76], [0.655, 3.262, 17.206], [1.406, 8.327, 13.869], [10.216, 5.434, 17.748], [10.03, 7.464, 16.875], [5.159, 5.716, 13.21], [9.039, 9.607, 17.926], [10.223, 1.896, 13.449], [3.818, 2.771, 15.384], [1.764, 5.638, 15.306], [4.396, 7.059, 14.135], [5.353, 2.74, 13.765], [1.531, 7.24, 15.954], [8.809, 10.249, 14.68], [1.418, 0.378, 19.506], [0.287, 4.958, 14.621], [2.666, 2.093, 17.813]]}, "structure_after_r2SCAN": {"cell_angstrom": [10.5, 10.5, 29.0], "elements": "O O Si O O O O O O O Si O O O Si Si O O Si Si O O Si Si O O Si O Si Si O Si Si Si Si Si O Si Si O Si O Si O O O O O Si O O O O O O Si O O O O O O O Si O O Si O O O O O O Hf Hf Hf O O O Hf O O O O O Hf O O O Hf Hf Hf O O O Hf O O O O O Hf O O O O O O O Hf O O O O Hf O Hf O O Hf Hf O O O Hf O O O O O Hf O Hf Hf Hf Hf O Hf O O O Hf O Hf O O O Gd Gd Gd Gd O Gd O O O Gd Ge Ge O O O O O O", "tags": "101000101101001011110110100000111000111111111010111100001000001000010111221122212111221111121222212112122121221211111212211122222221111211122221111111111111111111111", "positions_angstrom": [[8.55, 8.682, 9.994], [10.096, 2.97, 5.996], [1.095, 9.958, 11.151], [10.276, 7.886, 8.12], [8.275, 9.634, 7.476], [0.673, 5.413, 7.238], [8.324, 4.921, 10.236], [6.567, 9.819, 5.331], [1.246, 6.496, 9.7], [1.279, 0.801, 12.005], [7.968, 6.648, 6.345], [7.539, 5.737, 15.062], [10.433, 0.871, 7.541], [6.603, 4.826, 8.337], [4.564, 5.959, 11.681], [10.237, 1.318, 5.986], [2.586, 4.274, 9.162], [1.134, 10.499, 14.471], [7.492, 10.42, 13.469], [1.854, 5.133, 10.307], [8.426, 7.992, 5.49], [3.442, 2.621, 11.052], [8.795, 2.491, 12.474], [3.906, 7.888, 7.895], [4.028, 8.353, 9.448], [9.047, 0.356, 5.362], [1.273, 0.52, 8.372], [5.052, 3.951, 6.516], [8.095, 9.594, 5.863], [8.754, 8.41, 8.428], [6.4, 3.15, 10.557], [3.933, 8.903, 10.962], [3.083, 2.76, 9.526], [2.573, 0.771, 5.832], [4.541, 2.48, 6.967], [5.128, 10.182, 5.997], [2.349, 8.958, 11.494], [0.987, 1.362, 13.552], [8.868, 8.413, 11.558], [8.977, 6.888, 12.036], [6.743, 4.568, 9.934], [4.456, 7.636, 11.954], [7.117, 9.34, 17.794], [3.033, 5.526, 11.368], [3.488, 8.882, 14.235], [2.347, 10.496, 7.268], [7.615, 1.343, 12.589], [4.578, 6.407, 7.747], [9.565, 3.898, 10.031], [9.243, 2.565, 10.918], [5.709, 5.663, 10.63], [4.694, 10.24, 11.179], [7.896, 7.128, 7.914], [5.435, 1.147, 6.678], [3.135, 2.264, 6.171], [9.962, 4.317, 6.959], [7.77, 9.221, 12.413], [4.354, 2.448, 8.573], [2.32, 7.533, 7.657], [6.473, 6.124, 5.988], [8.878, 5.3, 6.235], [1.109, 0.936, 5.151], [5.945, 10.412, 13.923], [0.96, 6.769, 8.132], [9.624, 3.639, 8.405], [4.681, 8.892, 6.882], [5.628, 5.337, 7.139], [1.832, 1.828, 9.091], [3.78, 10.468, 5.073], [-0.138, 9.117, 11.848], [7.268, 7.805, 17.278], [0.914, 10.003, 9.568], [5.028, 6.184, 21.705], [6.282, 2.682, 23.286], [3.576, 6.241, 19.034], [8.798, 2.738, 19.432], [7.751, 6.186, 21.892], [5.028, 2.683, 21.704], [4.99, 0.933, 23.661], [9.05, 5.939, 13.806], [4.989, 7.939, 23.661], [3.598, 1.018, 20.061], [1.653, 6.124, 19.174], [2.624, 6.43, 13.944], [-0.264, 4.435, 23.653], [8.867, 7.935, 22.179], [5.441, 7.657, 15.201], [3.912, 9.696, 17.554], [8.543, 4.63, 20.124], [4.41, 9.769, 19.424], [8.468, 1.089, 16.267], [6.285, 9.681, 23.286], [6.326, 9.51, 19.169], [2.503, 2.685, 21.9], [5.031, 9.68, 21.703], [8.865, 4.434, 22.178], [-0.264, 0.934, 23.654], [3.666, 0.876, 15.586], [7.752, 9.684, 21.892], [8.744, 2.745, 17.542], [7.457, 2.432, 15.296], [3.615, 7.937, 22.191], [-0.074, 1.412, 16.32], [7.432, 7.933, 23.709], [2.177, 4.435, 23.713], [3.732, 7.975, 20.028], [4.989, 4.437, 23.661], [0.345, 3.621, 19.175], [7.43, 4.435, 23.705], [1.027, 9.683, 23.286], [2.264, 4.68, 16.34], [-0.265, 7.934, 23.654], [5.384, 4.494, 15.963], [1.883, 2.535, 14.148], [5.966, 4.252, 20.054], [6.75, 2.774, 19.265], [2.05, 2.39, 19.492], [-0.222, 6.179, 21.697], [9.669, 7.659, 14.492], [1.029, 6.182, 23.285], [6.284, 6.185, 23.286], [4.068, 6.733, 17.244], [6.541, 10.344, 16.643], [8.906, 0.86, 20.098], [8.866, 0.935, 22.18], [2.5, 9.687, 21.9], [2.176, 0.935, 23.716], [2.501, 6.186, 21.899], [-0.225, 2.682, 21.698], [7.432, 0.933, 23.708], [3.616, 0.935, 22.192], [9.499, 7.836, 19.866], [4.828, 9.872, 15.51], [-0.257, 5.903, 19.48], [10.103, 9.79, 19.464], [3.617, 4.437, 22.189], [3.84, 4.328, 19.992], [6.597, 3.916, 14.457], [5.825, 5.608, 18.703], [-0.223, 9.68, 21.698], [7.748, 2.684, 21.892], [1.029, 2.684, 23.285], [2.175, 7.935, 23.714], [5.918, 6.264, 16.692], [0.472, 4.38, 10.755], [8.273, 3.949, 13.074], [0.574, 9.16, 17.874], [1.779, 10.754, 16.812], [5.262, 1.758, 11.787], [0.259, 3.565, 16.811], [1.223, 8.48, 13.782], [9.823, 5.814, 17.584], [9.666, 7.835, 16.719], [5.046, 5.724, 13.24], [8.66, 9.932, 17.844], [9.975, 1.962, 13.431], [3.6, 3.03, 15.366], [1.651, 5.952, 15.366], [4.251, 7.278, 13.941], [5.098, 2.948, 13.678], [1.306, 7.563, 15.915], [8.531, 10.354, 14.694], [1.005, 0.794, 19.354], [0.14, 5.116, 14.797], [2.323, 2.402, 17.577]]}, "run_times": ["melt and quench of 2 cells with the learned potential PET-MAD, 64 runs (165 atoms): 3,140 to 6,475 s each on 4 vCPUs (AMD EPYC, Intel Xeon).", "r²SCAN relaxation in VASP, 128 runs (165 atoms): 1,196 to 7,557 s each on 16 vCPUs (AMD EPYC, Intel Xeon).", "HSE06 single point in VASP, 4 runs (165 atoms): 1,632 to 2,377 s each on 16 vCPUs (AMD EPYC)."]}